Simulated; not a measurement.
{"material": "amorphous SiO₂/largely crystalline HfO₂ with an oxide layer of Sn", "family": "dipole layers between amorphous silica and largely crystalline hafnia", "design": {"dopant": "Sn", "codopant": null, "share": 50}, "added_cations_1e14_per_cm2": {"Sn": 7.26}, "method": "Learned potentials made this structure. NEP89 quenched the two films, and PET-MAD relaxed them, and then, with every mass set to 25 u, melted the middle of the stack at 5000 K, held it at 3200 K for 4.5 ps, cooled it to 1400 K in 9 ps and then to 100 K, and relaxed it. r²SCAN at 500 eV (PAW, Γ point, dipole correction) then relaxed it for up to 12 steps, towards 0.12 eV/Å. Atoms tagged 0 stayed where the potentials put them, and those tagged 2 moved as one body. The undoped stacks' and crystalline oxides' values were calculated beforehand in the DFT code, with the same PAW files. A threshold shift is the vacuum step of a blank, which is the same stack with a layer of HfO₂, less this stack's.", "check_against_measurements": "This method missed its check: for six elements, differences between mean shifts were 0.32 V off, where 0.25 was allowed and predicting no change gives 0.44. That supports a large change's direction, and not its size. The other quantities are unchecked. No measured shift was compared for Sn.", "limits": "There is no silicon channel, gate metal or fixed charge, and the layer was put at the interface by hand. The potentials have no explicit long-range electrostatics. PET-MAD's energies favour large dipoles more than r²SCAN's do, so it probably exaggerates differences between layers. The slab's free faces can set its gap. The melt's height is fixed by an assumed volume for each oxide, which the added thickness mostly repeats.", "note": "This is one small glass. Its step scatters from glass to glass by 0.6 to 1.2 V, depending on the layer, so only the mean of many is a prediction. A state's shares are as the DFT code divides it among the atoms, and another division would give other shares.", "zero_of_the_shifts": "The blank only adds HfO₂ to HfO₂, which should shift nothing, yet its vacuum step lies 0.26 ± 0.05 V from that of the stack with no layer, for an unknown cause. So the zero of these shifts is unsure by about that much, and those from the blank were mostly more negative than the measured ones. This layer's mean shift is negative from the blank and positive from the stack with no layer, so the calculation doesn't show which way it moves a threshold.", "threshold_shift_of_all_cells_V": {"mean": -0.005, "standard_error": 0.066, "cells": 121, "mean_from_the_stack_with_no_layer": 0.246}, "r2SCAN": {"vacuum_step_hafnia_less_silica_eV": -2.882, "slab_gap_eV": 1.011, "highest_filled_state_shares": {"O": 0.95, "Si": 0.04, "Hf": 0.0, "Sn": 0.0}, "lowest_empty_state_shares": {"O": 0.57, "Si": 0.02, "Hf": 0.04, "Sn": 0.36}, "threshold_shift_V": 0.496, "largest_force_left_eV_per_angstrom": 0.863, "dopants": {"Sn": {"effective_coordination_number": 4.88, "oxygen_bond_angstrom": 2.025, "share_of_its_oxygens_on_Si": 0.34, "share_of_its_oxygens_on_Hf": 0.62}}, "Si_O_Si_bridges": 43, "oxygens_on_one_Si": 12, "O_O_bonds": 0}, "structure_from_the_learned_potentials": {"cell_angstrom": [10.5, 10.5, 29.0], "elements": "O Si Si Si O O O Si O O O Si Si O Si O Si Si Si O Si O O Si O O O Si Si O O O O O Si O O Si O O Si O O O O Si O O Si O O O O Si O Si O O O Si Si O O Si O O O O O O O O Hf O O Hf O O O O Hf O O Hf Hf O Hf O O O Hf O Hf O O O O O Hf O Hf O O O Hf O O Hf O O Hf Hf O O Hf O O O O Hf Hf O O O O Hf O Hf O O Hf O O O Hf O O O Hf O Hf O O Hf Sn O Sn Sn O O O O Sn O O Sn O O O O Sn Sn O O Sn O O O", "tags": "111000111110010001101110010110011100010110000011001010110000011100100001212122111212211222111112212121112212111121222211221111222212112222221121111111111111111111111111", "positions_angstrom": [[0.92, 7.779, 14.065], [3.407, 4.69, 11.13], [6.48, 7.304, 9.039], [1.159, 3.825, 5.835], [6.919, 7.622, 5.851], [6.469, 1.469, 6.072], [10.331, 4.059, 9.698], [0.44, 3.707, 11.152], [0.949, 0.178, 13.151], [7.454, 0.294, 11.675], [3.908, 9.635, 11.052], [8.874, 3.632, 6.16], [10.361, 4.846, 8.336], [3.725, 6.266, 11.128], [3.841, 4.795, 5.639], [1.033, 4.197, 7.422], [7.846, 0.888, 6.749], [7.703, 0.923, 10.044], [4.78, 9.893, 9.721], [4.77, 3.497, 5.24], [8.144, 3.396, 11.874], [9.427, 0.587, 9.978], [9.571, 5.121, 19.946], [8.081, 8.376, 6.734], [1.217, 0.791, 8.072], [7.776, 2.562, 10.507], [1.856, 8.238, 7.252], [8.431, 6.71, 16.791], [0.313, 0.04, 9.306], [8.982, 2.022, 6.454], [10.392, 9.069, 8.704], [7.872, 2.415, 13.15], [5.474, 8.33, 9.804], [7.267, 4.749, 12.062], [2.26, 1.358, 6.969], [3.602, 4.779, 7.238], [3.718, 9.927, 8.462], [6.938, 1.061, 13.025], [2.317, 4.683, 5.046], [9.664, 3.982, 12.104], [4.006, 2.412, 13.082], [7.567, 8.204, 8.294], [1.594, 2.268, 5.82], [10.159, 4.002, 5.209], [4.715, 6.122, 5.317], [6.066, 3.047, 6.123], [1.786, 4.572, 11.342], [5.919, 0.514, 9.78], [0.318, 7.854, 7.728], [0.245, 6.421, 8.502], [1.381, 10.399, 10.538], [8.157, 9.908, 6.193], [5.422, 1.644, 13.04], [4.162, 3.597, 8.18], [4.229, 8.904, 13.494], [7.366, 6.354, 11.854], [7.372, 3.883, 5.598], [3.384, 2.216, 7.781], [7.768, 0.681, 8.335], [3.17, 9.232, 7.086], [5.41, 7.195, 6.327], [3.906, 4.018, 9.712], [7.238, 6.48, 10.198], [1.567, 0.863, 11.847], [5.585, 6.609, 7.842], [2.811, 0.039, 6.192], [4.127, 3.86, 12.318], [9.612, 7.793, 6.607], [8.996, 4.578, 7.483], [4.389, 8.449, 6.395], [5.712, 3.369, 7.695], [2.988, 10.318, 15.618], [4.193, 10.411, 23.525], [1.588, 3.244, 18.276], [5.666, 10.412, 22.14], [2.991, 10.453, 19.857], [2.901, 8.668, 23.897], [8.186, 6.91, 21.946], [7.021, 0.064, 18.233], [6.982, 8.709, 20.255], [0.006, 1.547, 17.801], [8.189, 3.411, 21.947], [9.459, 1.695, 19.663], [4.193, 3.411, 23.528], [6.778, 5.164, 22.432], [7.247, 7.21, 18.14], [0.531, 8.727, 18.573], [5.661, 6.912, 22.138], [0.094, 1.661, 23.948], [0.094, 8.662, 23.95], [7.88, 10.198, 16.131], [9.52, 8.62, 20.007], [8.284, 3.438, 19.726], [7.054, 1.614, 20.329], [6.677, 3.298, 18.392], [2.94, 10.412, 21.939], [5.341, 8.66, 23.953], [1.741, 8.683, 20.271], [9.445, 3.411, 23.528], [1.505, 4.96, 16.461], [1.527, 5.166, 22.426], [1.805, 1.652, 20.406], [9.58, 3.623, 17.869], [8.703, 1.537, 16.562], [1.531, 1.663, 22.425], [0.409, 6.914, 22.135], [4.479, 10.421, 18.446], [6.781, 1.661, 22.433], [1.456, 0.046, 18.478], [3.922, 2.478, 17.953], [5.662, 8.742, 18.611], [8.394, 6.876, 19.842], [5.665, 3.412, 22.141], [7.048, 5.242, 20.18], [1.53, 8.664, 22.423], [0.414, 10.413, 22.134], [0.092, 5.163, 23.95], [5.339, 5.163, 23.954], [7.537, 5.306, 16.71], [3.019, 3.229, 19.813], [9.443, 6.912, 23.528], [8.191, 10.405, 21.947], [4.198, 8.594, 20.067], [0.967, 1.57, 16.056], [9.583, 9.774, 14.907], [8.402, 10.415, 19.772], [2.938, 3.414, 21.944], [9.448, 10.409, 23.527], [8.152, 5.164, 23.901], [8.154, 1.664, 23.902], [2.991, 3.386, 16.405], [2.898, 5.168, 23.897], [3.016, 1.479, 12.213], [9.624, 6.797, 18.021], [6.779, 8.662, 22.431], [2.934, 6.921, 21.942], [0.413, 3.414, 22.135], [2.902, 1.664, 23.896], [4.19, 6.914, 23.526], [5.342, 1.661, 23.954], [3.238, 6.782, 19.756], [4.526, 4.607, 16.638], [8.152, 8.661, 23.904], [5.734, 5.243, 18.011], [4.482, 7.923, 11.864], [8.058, 8.033, 15.845], [5.609, 1.596, 18.783], [1.099, 10.256, 15.069], [1.681, 6.852, 18.395], [9.512, 10.105, 17.95], [0.749, 2.168, 11.339], [8.707, 7.006, 12.552], [9.426, 7.826, 14.2], [3.39, 7.111, 15.723], [1.814, 5.081, 20.266], [0.555, 5.047, 18.487], [5.827, 9.177, 16.501], [7.085, 0.23, 14.421], [4.67, 7.006, 18.234], [4.319, 1.686, 20.322], [1.453, 6.863, 15.791], [8.788, 3.579, 15.773], [0.932, 8.657, 16.565], [3.475, 2.742, 14.598], [4.238, 8.845, 15.394], [4.272, 4.921, 19.542], [9.709, 6.305, 15.61], [6.143, 7.121, 12.532]]}, "structure_after_r2SCAN": {"cell_angstrom": [10.5, 10.5, 29.0], "elements": "O Si Si Si O O O Si O O O Si Si O Si O Si Si Si O Si O O Si O O O Si Si O O O O O Si O O Si O O Si O O O O Si O O Si O O O O Si O Si O O O Si Si O O Si O O O O O O O O Hf O O Hf O O O O Hf O O Hf Hf O Hf O O O Hf O Hf O O O O O Hf O Hf O O O Hf O O Hf O O Hf Hf O O Hf O O O O Hf Hf O O O O Hf O Hf O O Hf O O O Hf O O O Hf O Hf O O Hf Sn O Sn Sn O O O O Sn O O Sn O O O O Sn Sn O O Sn O O O", "tags": "111000111110010001101110010110011100010110000011001010110000011100100001212122111212211222111112212121112212111121222211221111222212112222221121111111111111111111111111", "positions_angstrom": [[0.86, 6.383, 13.695], [3.365, 4.609, 11.097], [6.479, 7.285, 8.998], [1.159, 3.825, 5.835], [6.919, 7.622, 5.851], [6.469, 1.469, 6.072], [10.314, 4.032, 9.712], [0.404, 3.609, 11.153], [1.28, 0.006, 13.007], [7.621, 0.218, 11.631], [3.928, 9.633, 11.0], [8.874, 3.632, 6.16], [10.361, 4.846, 8.336], [3.606, 6.19, 11.024], [3.841, 4.795, 5.639], [1.033, 4.197, 7.422], [7.846, 0.888, 6.749], [7.76, 0.888, 9.987], [4.805, 9.928, 9.686], [4.77, 3.497, 5.24], [8.122, 3.372, 11.91], [9.47, 0.649, 9.955], [9.308, 4.313, 19.449], [8.081, 8.376, 6.734], [1.217, 0.791, 8.072], [7.742, 2.503, 10.617], [1.856, 8.238, 7.252], [8.098, 5.732, 16.267], [0.29, 0.046, 9.239], [8.982, 2.022, 6.454], [10.392, 9.069, 8.704], [7.905, 2.346, 13.338], [5.5, 8.328, 9.782], [7.155, 4.64, 12.143], [2.26, 1.358, 6.969], [3.602, 4.779, 7.238], [3.718, 9.927, 8.462], [6.943, 0.883, 12.906], [2.317, 4.683, 5.046], [9.631, 3.932, 12.144], [4.033, 2.26, 12.74], [7.567, 8.204, 8.294], [1.594, 2.268, 5.82], [10.159, 4.002, 5.209], [4.715, 6.122, 5.317], [6.066, 3.047, 6.123], [1.768, 4.43, 11.358], [5.963, 0.5, 9.84], [0.318, 7.854, 7.728], [0.245, 6.421, 8.502], [1.388, 10.332, 10.42], [8.157, 9.908, 6.193], [5.516, 1.609, 12.788], [4.162, 3.597, 8.18], [3.781, 8.613, 13.258], [7.214, 6.227, 11.76], [7.372, 3.883, 5.598], [3.384, 2.216, 7.781], [7.768, 0.681, 8.335], [3.17, 9.232, 7.086], [5.41, 7.195, 6.327], [3.921, 3.939, 9.727], [7.084, 6.313, 10.129], [1.65, 0.794, 11.668], [5.585, 6.609, 7.842], [2.811, 0.039, 6.192], [4.126, 3.836, 12.324], [9.612, 7.793, 6.607], [8.996, 4.578, 7.483], [4.389, 8.449, 6.395], [5.712, 3.369, 7.695], [2.769, 9.555, 15.644], [3.905, 9.59, 22.966], [1.33, 2.534, 17.854], [5.377, 9.591, 21.581], [2.802, 9.625, 19.316], [2.612, 7.848, 23.338], [7.897, 6.089, 21.386], [6.892, -0.656, 17.688], [6.768, 7.892, 19.678], [-0.02, 0.834, 17.511], [7.9, 2.59, 21.388], [9.202, 0.948, 19.136], [3.905, 2.591, 22.968], [6.489, 4.343, 21.872], [7.014, 6.293, 17.562], [0.309, 7.934, 17.972], [5.372, 6.092, 21.578], [-0.194, 0.84, 23.389], [-0.195, 7.842, 23.391], [7.854, 9.501, 15.667], [9.277, 7.798, 19.346], [7.996, 2.659, 19.227], [6.797, 0.788, 19.79], [6.399, 2.465, 17.899], [2.652, 9.592, 21.38], [5.053, 7.839, 23.394], [1.497, 7.814, 19.683], [9.157, 2.59, 22.969], [1.267, 4.187, 15.96], [1.238, 4.345, 21.867], [1.492, 0.833, 19.785], [9.351, 2.945, 17.308], [8.63, 0.978, 15.965], [1.242, 0.843, 21.865], [0.121, 6.094, 21.576], [4.329, 9.587, 17.892], [6.492, 0.841, 21.874], [1.271, -0.802, 17.924], [3.655, 1.649, 17.491], [5.482, 7.909, 18.092], [8.162, 6.041, 19.309], [5.377, 2.592, 21.581], [6.773, 4.436, 19.622], [1.241, 7.843, 21.864], [0.126, 9.592, 21.575], [-0.197, 4.342, 23.391], [5.05, 4.342, 23.394], [7.11, 4.314, 16.227], [2.796, 2.436, 19.321], [9.155, 6.091, 22.968], [7.903, 9.585, 21.388], [3.983, 7.841, 19.563], [0.913, 1.022, 15.737], [9.578, 9.084, 14.423], [8.19, 9.637, 19.249], [2.65, 2.593, 21.384], [9.16, 9.589, 22.967], [7.863, 4.343, 23.342], [7.866, 0.843, 23.343], [2.659, 2.56, 15.95], [2.61, 4.347, 23.338], [3.123, 1.491, 11.665], [9.383, 5.861, 17.426], [6.49, 7.841, 21.871], [2.645, 6.1, 21.382], [0.124, 2.593, 21.576], [2.613, 0.844, 23.337], [3.902, 6.093, 22.966], [5.053, 0.841, 23.394], [2.976, 6.035, 19.265], [4.118, 3.874, 16.266], [7.863, 7.84, 23.344], [5.399, 4.4, 17.585], [4.412, 7.834, 11.61], [8.142, 7.182, 15.427], [5.368, 0.78, 18.26], [1.036, 9.73, 14.744], [1.525, 6.095, 17.748], [9.355, 9.419, 17.373], [0.665, 2.073, 11.482], [8.622, 6.851, 12.272], [9.554, 6.989, 13.964], [3.602, 6.485, 15.292], [1.524, 4.357, 19.703], [0.306, 4.32, 17.958], [5.88, 8.375, 16.002], [6.938, -0.096, 14.191], [4.459, 6.211, 17.815], [4.058, 0.836, 19.808], [1.739, 6.074, 15.467], [8.444, 2.933, 15.4], [0.67, 7.741, 15.945], [3.345, 2.121, 14.202], [4.178, 8.35, 15.045], [4.0, 4.122, 19.129], [9.056, 4.9, 15.034], [6.02, 7.038, 12.458]]}, "run_times": ["melt and quench of 2 cells with the learned potential PET-MAD, 64 runs (168 atoms): 2,210 to 6,397 s each on 4 vCPUs (AMD EPYC, Intel Xeon).", "r²SCAN relaxation, 126 runs (168 atoms): 108 to 1,826 s each on 16 vCPUs (AMD EPYC, Intel Xeon).", "HSE06 single point, 4 runs (168 atoms): 455 to 894 s each on 16 vCPUs (AMD EPYC, Intel Xeon)."]}